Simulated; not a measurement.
{"formula": "Ag3PSe4", "space_group": "Pmn2_1", "property": "Pockels effect", "method": {"name": "r²SCAN perturbation theory for χ⁽²⁾, the Raman tensors, the Born charges and the vibrations at Γ, in a clamped cell at 0 K and at low optical frequency", "program": "The DFT code, with our own scripts for combining those by Veithen, Gonze and Ghosez's formula", "known_error": "In our tests on three crystals whose gaps in r²SCAN are under 1.5 eV, CdSe's r was 0.9 times the measured one, GaAs's 1.4 times, and CuCl's had the wrong sign."}, "notes": ["r is in Voigt's notation, with x, y and z along a, b and c. Symmetry gives the entries that aren't listed, and all change sign in the inverted crystal.", "Each largest value is over all polarisations of the light and directions of the field. The field's sense, which isn't given, is the one that makes r positive, and its parts' signs follow that.", "A field E changes the refractive index n by −n³rE/2.", "The remaining notes are on the crystal's structure and ground state.", "r²SCAN puts Cu's and Ag's filled d levels too high, so such a compound's gap is typically 0.6 to 1.1 eV too narrow, and can close."], "caution": "Some of these results are doubtful; see the notes after them.", "values": {"largest_r_pm_per_V": 3.49, "largest_n3r_pm_per_V": 82.9, "largest_n3r_over_the_permittivity_along_the_field_pm_per_V": 7.0, "of_the_largest_r": {"light_polarised": "along c", "field": "along c", "electrons_part_pm_per_V": 0.61, "ions_part_pm_per_V": 2.88, "clamped_permittivity_along_the_field": 11.8, "vibrations_that_give_most": [{"frequency_cm-1": 52, "part_pm_per_V": 1.9, "kinetic_energy": "77% on Ag and 20% on Se"}, {"frequency_cm-1": 90, "part_pm_per_V": 0.9, "kinetic_energy": "57% on Se, 33% on Ag and 11% on P"}]}, "r_pm_per_V": {"r33": 3.49, "r23": -2.97, "r13": -1.91, "r51": -1.55, "r42": -1.48}, "electrons_parts_pm_per_V": {"r33": 0.61, "r23": -1.25, "r13": -0.5, "r51": -0.5, "r42": -1.22}, "ions_parts_pm_per_V": {"r33": 2.88, "r23": -1.72, "r13": -1.42, "r51": -1.04, "r42": -0.26}, "refractive_indices_for_light_polarised": {"along a": 2.886, "along b": 2.834, "along c": 2.874}}, "structure": {"cell": {"a": 7.957, "b": 7.346, "c": 6.675}, "sites": [["Ag", "2a", 0, 0.1626, 0], ["Ag", "4b", 0.2045, 0.2793, 0.3771], ["P", "2a", 0, 0.7986, 0.4069], ["Se", "2a", 0, 0.0644, 0.5688], ["Se", "2a", 0, 0.811, 0.0736], ["Se", "4b", 0.225, 0.6372, 0.5024]], "relaxed_in": "r²SCAN", "starting_structure": "a calculated one from the Materials Project"}, "ground_state": {"method": "r²SCAN", "program": "dft", "energy_above_hull_meV_per_atom": 2, "magnetic_order": "none"}, "notes_on_the_results": {"notes": ["The electrons' response keeps r²SCAN's own gap, which is about 0.9 eV on its k-mesh, though a mesh can miss the band edges. The cell is clamped, as above its acoustic resonances, so the part that a piezoelectric strain adds is left out.", "The product n³r is largest for about the same light and field as r.", "The ratio of n³r to the clamped permittivity along the field is largest for about the same light and field as r.", "The k-points, the basis and the real-space grids leave an error of up to about 12% of the largest entry of χ⁽²⁾ or of the Raman tensors. That is the program's own bound, whose part from the k-points was 2 to 25 times the true error in our tests.", "The remaining notes are on the crystal's structure and ground state.", "The crystal's relaxation moved far from the starting structure."]}, "run_times": {"this_property": ["r²SCAN DFPT Raman tensors and χ⁽²⁾ with their ground state (16 atoms, 36 k-points, 8×8×8 k-mesh for the field's response in a reduced basis): 49 min on 16 vCPUs (AMD EPYC).", "r²SCAN DFPT Γ-point phonons, permittivity and Born charges with their ground state (16 atoms, 72 k-points, 1,200-point k-mesh for the field's response in a reduced basis): 45 min on 16 vCPUs (Intel Xeon).", "Together these used 25 vCPU-hours."]}}